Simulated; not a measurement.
{"formula": "BaFe2(SeO3)4", "space_group": "P2/c", "property": "surface energy and band edges", "of": {"face": "(0 0 1)", "terminations": ["O, with O at 0.70 Å beneath it as cut", "SeO, with 2 O at 0.71 Å beneath it as cut"]}, "method": {"name": "r²SCAN+U (U = 2.5 eV on Fe) on a slab", "program": "dft"}, "notes": ["The cut isn't flat, but goes round some atoms.", "The cut breaks 5.6 Fe–O (1.99 to 2.06 Å) and 3.7 Ba–O (2.87 to 3.23 Å) bonds per nm², for the two new faces together.", "The slab's two sides differ, so its energy and stress are their means, and any pair of numbers is in the order of the terminations.", "With a U, the d or f electrons at a face may have several states, and no other was sought.", "The slab is bare and stoichiometric. A learned potential (PET-OMat) chose its cut.", "The remaining notes are on the crystal's structure and ground state.", "In our tests on oxides, the gap in r²SCAN with a U missed measured ones by 0.5 eV on average, and was about as often too wide as too narrow.", "r²SCAN+U can choose the wrong magnetic order, or give one to a crystal that really has none."], "caution": "Some of these results are doubtful; see the notes after them.", "structure": {"cell": {"a": 10.147, "b": 5.262, "c": 13.892, "beta": 130.37}, "sites": [["Ba", "2e", 0, 0.4333, 0.25], ["Fe", "2a", 0, 0, 0], ["Fe", "2b", 0.5, 0.5, 0], ["Se", "4g", 0.2529, 0.4946, 0.095], ["Se", "4g", 0.342, 0.0075, 0.8179], ["O", "4g", 0.0907, 0.3124, 0.9689], ["O", "4g", 0.1382, 0.0784, 0.1852], ["O", "4g", 0.1857, 0.2112, 0.5281], ["O", "4g", 0.2962, 0.2881, 0.852], ["O", "4g", 0.3501, 0.1938, 0.4178], ["O", "4g", 0.4214, 0.4481, 0.099]], "relaxed_in": "r²SCAN+U (U = 2.5 eV on Fe)", "starting_structure": "a measured one from the Crystallography Open Database", "slab": {"atoms": 152, "thickness_A": 21.2, "surface_cell": {"a": 10.52, "b": 11.43, "gamma": 62.6}}}, "values": {"mean_surface_energy_J_per_m2": null, "ionisation_energy_eV": null, "electron_affinity_eV": null}, "ground_state": {"method": "r²SCAN+U", "program": "dft", "energy_above_hull_meV_per_atom": 0, "magnetic_order": "antiferromagnetic"}, "notes_on_the_results": {"notes": ["As cut, the slab has an electric field inside, from a polar cut or from charge that passes between its sides, and it wasn't relaxed. Another termination of this face needn't have one. Such a field tilts a slab's levels, and makes its energy depend on its thickness. So its figures are unreliable, and none is given as a value."], "on_the_method": {"known_error": "None applies, since it gives no value."}}, "run_times": {"this_property": ["The learned potential PET-OMat, first guess at the structure, which DFT may not use (76 atoms): 12 s on 4 vCPUs (Intel Xeon).", "The learned potential PET-OMat, screening and relaxations of candidate slabs, 5 runs: from 10 s (at most 96 atoms) to 14 min (at most 200 atoms, 6 faces) on 16 vCPUs, summing to 26 min.", "r²SCAN+U single point, 13 runs (spin-polarised): from 30 s (76 atoms, 16 k-points) to 9.0 min (76 atoms, 210 k-points) on 16 vCPUs (AMD EPYC), summing to 40 min.", "r²SCAN+U single point (152 atoms, 30 k-points, spin-polarised, cell with vacuum): 13 min on 32 vCPUs (AMD EPYC).", "r²SCAN+U relaxation in a fixed cell, 4 runs (4 k-points, spin-polarised, cell with vacuum): from 1.7 min (76 atoms, 6 steps) to 11 min (152 atoms, 11 steps) on 16 vCPUs (AMD EPYC), summing to 28 min.", "r²SCAN+U relaxation in a fixed cell, 2 runs (228 atoms, 4 k-points, spin-polarised, cell with vacuum): 8.4 min (9 steps) and 12 min (13 steps) on 32 vCPUs (AMD EPYC).", "r²SCAN+U single point with band energies, 5 runs (spin-polarised): from 20 s (76 atoms, 9 k-points, bands at 1 k-point) to 28 min (228 atoms, 4 k-points, bands at 14 k-points, cell with vacuum) on 16 vCPUs (AMD EPYC), summing to 59 min.", "HSE06 single point with band energies (76 atoms, 9 k-points, bands at 3 k-points, spin-polarised): 3.1 min on 32 vCPUs (AMD EPYC).", "HSE06 single point, 2 runs (spin-polarised, cell with vacuum): 7.0 min (76 atoms, 4 k-points) and 14 min (152 atoms, 2 k-points) on 16 vCPUs (AMD EPYC).", "Together these used 66 vCPU-hours.", "These runs were for 4 cuts of its faces together."]}}